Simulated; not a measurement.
{"formula": "PdIn", "space_group": "Pm-3m", "property": "relaxed structure and ground state", "method": {"name": "BLYP", "program": "dft", "in_general": "The crystal is relaxed with density functional theory in a plane-wave PAW code, using BLYP, a GGA functional, with spin. DFT starts from a learned potential's guess (PET-MAD or PET-OMat) where that lies near the starting structure, and from the starting structure too where the guess goes far. A few collinear magnetic orders are tried wherever a moment survives, and the relaxation keeps the starting symmetry unless such an order lowers it. All this is at 0 K, for perfectly ordered crystals, without zero-point energy, spin–orbit coupling, a Hubbard U or long-range dispersion forces."}, "structure": {"cell": {"a": 3.39}, "sites": [["Pd", "1a", 0, 0, 0], ["In", "1b", 0.5, 0.5, 0.5]], "relaxed_in": "BLYP", "starting_structure": "a calculated one from the Materials Project", "before_relaxation": {"space_group": "Pm-3m", "cell": {"a": 3.272}, "sites": [["Pd", "1a", 0, 0, 0], ["In", "1b", 0.5, 0.5, 0.5]]}}, "values": {"volume_Å3_per_atom": 19.48, "density_g_per_cm3": 9.43, "formation_energy_eV_per_atom": -0.375, "band_gap_eV": 0.0, "magnetic_order": "none"}, "notes_on_the_results": {"notes": ["Relaxed PdIn: space group Pm-3m, 2 atoms in the primitive cell, 19.48 Å³ per atom, 9.43 g/cm³", "Neighbours: Pd has 8 In at 2.94 Å and 6 Pd at 3.39 Å. In has 8 Pd at 2.94 Å and 6 In at 3.39 Å.", "Formation energy: −0.375 eV per atom, from fcc Pd (space group Fm-3m, ferromagnetic in BLYP, unlike the real metal) and tetragonal In (space group I4/mmm).", "Magnetism: no moments. No lower state came from starting with parallel spins.", "Band gap (BLYP): none, so it is a metal. The density of states at the Fermi level, averaged over about 0.1 eV, is 0.36 per eV per atom."]}, "run_times": {"this_calculation": ["BLYP single point, 4 runs (2 atoms): from 3 s (256 k-points, spin-polarised) to 4 s (1,372 k-points, spin-polarised, light settings) on 4 vCPUs (AMD EPYC), summing to 14 s.", "BLYP relaxation, 2 runs (2 atoms): 5 s (2,916 k-points, 5 steps) and 6 s (5,488 k-points, 4 steps) on 4 vCPUs (AMD EPYC).", "BLYP single point with band energies (2 atoms, 1,024 k-points, bands at 190 k-points): 4 s on 4 vCPUs (AMD EPYC).", "Together these used 1.9 vCPU-minutes."]}}